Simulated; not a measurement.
{"step": "Ir(CH2CHCH2)2* → Ir(CH2CHCH2)(CH2CHCH)* + H*", "face": "IrSi(011)", "about": "Part of a network of reactions for the thermal atomic layer deposition of IrSi on itself. The slab was cut from the crystal at rev-vdW-DF2's lattice (a = 5.556, b = 3.295, c = 6.265 Å), and is 7.4 Å thick, with its lowest 50% of atoms held and Si outermost. In rev-vdW-DF2 it had the lowest surface energy, by only 1 to 3%, of 38 endings of 9 low-index faces that aren't polar, each in its smallest cell, at chemical potentials midway between those of the film's equilibria with its two neighbouring solids. In rev-vdW-DF2's tests of this slab with Cl, CO and an adatom, a finer k-mesh than the energies' moved an energy of adsorption by up to 0.03 eV (1.6%), and more held layers by 0.07 eV (4.1%), where the percentages are of those energies' mean size.", "method": "Plane-wave PAW DFT in our DFT code. rev-vdW-DF2 made the structures and vibrations, from starts that learned potentials proposed, and r²SCAN+rVV10, optB88-vdW and RPBE are single points on those structures. optB88-vdW is close kin to rev-vdW-DF2, so their agreement shows little, and RPBE has no dispersion, so it binds large fragments too weakly. A star marks what is adsorbed. Each fragment is alone in its cell on a clean face, where a film that grows is crowded and rough. Energies are electronic, with no zero-point energy unless they say so. The slab is Ir48Si48, with its lowest 48 atoms held, in a cell of 1.57 nm² by 25 Å, with a dipole correction. Its k-mesh is 2×2 shifted for structures and 2×2 shifted for energies, which are extrapolated from a Gaussian smearing of 0.2 eV. Each energy had a search for lower electronic states. rev-vdW-DF2's also tested for a magnet, and the other methods have spin only where it found one. Wavenumbers are with the slab held still, so by the reduced mass the stretch of a bond to one of its atoms is too low, by up to about half where that atom is much the lighter. Reactants and products are each at their lowest found, and apart, from runs that aren't among those timed here. Atoms count as bonded within 1.22 times the sum of their covalent radii plus 0.1 Å, and hollows of different stacking aren't told apart.", "search": "The learned potential PET-MAD began 18 scans and 40 guesses with the bonds half made, and refined the lowest, which it also tried at 24 other places. Another learned potential climbed from 32 copies of the lowest tops. DFT tried 2 of the lowest paths, and a lower one may exist. Moves between sites and conformers are taken to be faster than the step. One calculator jumped between all these structures, which is the likely cause of any warning on its trajectory's energy.", "known_errors": ["Against 15 barriers of small molecules on Ru, Rh, Ir and NiAl, derived from measurements (three are those of functionals that match molecular beams, one of them RPBE), the mean absolute error was 0.41 eV (46% of the mean size) in rev-vdW-DF2, 0.50 (55%) in r²SCAN+rVV10, 0.35 (39%) in optB88-vdW and 0.16 (18%) in RPBE. On average rev-vdW-DF2 put the 7 from the gas 0.56 eV (77%) too low, the 5 splittings on the surface 0.29 eV (31%) too low and the 3 recombinations 0.28 eV (22%) too high. In rev-vdW-DF2, 29 differences between them of over 0.2 eV (0.87 on average) were 58% off, and 86% had the right sign. So rev-vdW-DF2 missed our pass mark (0.2 eV and 25%, with differences under 50% off and 85% right in sign). RPBE met it. Trends between faces are barely tested. No measured case had a halogen, a precursor or a large ligand, or was on Mo or a silicide.", "In all 26 whole reactions that were checked against tabulated enthalpies (of metal halides, carbonyls and RuO₄), all four methods put the way from the gaseous precursor to the film too far uphill, by a mean 1.6 to 1.9 eV a molecule (47% to 57% of the mean size). Their spread doesn't show this error, and how it's shared among the steps is unknown.", "A random 162 steps were searched again on PET-MAD alone, about three times as hard and from another seed. In rev-vdW-DF2 its top was over 0.1 eV lower (about 14% of a typical barrier) in 24, and that much higher in 11. Only 10 of the lower ones were converged saddles that lead to the products, and those were at most 0.5 eV lower.", "As a test of the program alone, VASP made r²SCAN+rVV10 single points on the same structures for 1099 steps of smaller fragments without spin. Its barriers differed from our DFT code's by a mean 0.004 eV (0.6% of their mean size), and by at most 0.03."], "outcome": "The top is a saddle that was converged on DFT's forces, with a negative curvature along its mode. DFT relaxations from its two sides gave the structures before and after it. Those could stop at 0.05 eV/Å, so either may be a shelf and no true minimum.", "top_above_the_reactants_eV": {"rev-vdW-DF2": 0.95, "r²SCAN+rVV10": 0.94, "optB88-vdW": 0.98, "RPBE": 0.7, "range": "0.28 eV, 31% of their mean size (0.04 eV without RPBE)"}, "reaction_energy_eV": {"rev-vdW-DF2": -0.05, "r²SCAN+rVV10": -0.22, "optB88-vdW": 0.08, "RPBE": 0.03, "range": "0.30 eV, of values near zero (0.30 eV without RPBE)", "signs": "differ"}, "rates": {"about": "By transition-state theory, at kT/h over the highest in free energy of the top and the two sides, with no tunnelling, diffusion or count of equivalent paths. Where two fragments meet, a constant is per site, and is to be multiplied by both coverages. The adsorbate's atoms vibrate harmonically on a rigid slab, with imaginary modes and those under 50 cm⁻¹ raised to that, which understates the entropy of what is loosely bound.", "°C": [200, 300, 400], "forward": {"rev-vdW-DF2_zero_point_change_to_the_top_eV": -0.21, "rev-vdW-DF2_prefactor_over_the_top_at_300_°C_per_s": "5.8e+13", "log10_rate_constant_per_s": {"rev-vdW-DF2": [5.8, 7.3, 8.3], "r²SCAN+rVV10": [5.9, 7.4, 8.4], "optB88-vdW": [5.4, 7.0, 8.1], "RPBE": [8.4, 9.4, 10.2], "range": [3.0, 2.4, 2.1], "range_without_RPBE": [0.5, 0.4, 0.3]}}, "backward": {"rev-vdW-DF2_zero_point_change_to_the_top_eV": -0.09, "rev-vdW-DF2_prefactor_over_the_top_at_300_°C_per_s": "5.7e+13", "log10_rate_constant_per_s": {"rev-vdW-DF2": [4.0, 5.7, 7.0], "r²SCAN+rVV10": [2.3, 4.4, 5.8], "optB88-vdW": [5.1, 6.7, 7.8], "RPBE": [7.5, 8.7, 9.5], "range": [5.2, 4.3, 3.7], "range_without_RPBE": [2.8, 2.3, 2.0]}}}, "in_rev-vdW-DF2": {"apart": {"Ir(CH2CHCH2)2*": "Ir to 4 Ir and 2 Si; C to 1 Si; C to 1 Ir", "Ir(CH2CHCH2)(CH2CHCH)*": "Ir to 3 Ir and 2 Si; C to 1 Ir and 1 Si; C to 1 Si", "H*": "H to 1 Ir"}, "along_the_path": {"before": {"eV_against_the_top_on_the_structures_mesh": -0.41, "parting_C7–H9_Å": 1.1, "bonded": "Ir to 2 Ir and 2 Si; C to 1 Si"}, "top": {"eV_against_the_top_on_the_structures_mesh": 0.0, "parting_C7–H9_Å": 1.33, "bonded": "Ir to 2 Ir and 2 Si; C to 1 Si; H to 1 Ir"}, "after": {"eV_against_the_top_on_the_structures_mesh": -0.16, "parting_C7–H9_Å": 2.07, "bonded": "Ir to 2 Ir and 2 Si; C to 1 Si; H to 1 Ir"}}, "at_the_top": {"bonds_to_the_slab_Å": {"Ir1–Si(s)": [2.37, 2.4], "Ir1–Ir(s)": [2.67, 3.02], "C2–Si(s)": [2.02], "H9–Ir(s)": [1.84]}, "own_bonds_Å": {"C2–C5": 1.45, "Ir1–C7": 2.08, "C5–C7": 1.41, "C7–H9": 1.33, "Ir1–C10": 2.21, "Ir1–C13": 2.16, "C10–C13": 1.43, "Ir1–C15": 2.25, "C13–C15": 1.42}, "bader_charge_e": -0.74, "bader_charges_e": {"Ir1": -0.2, "C2": -0.5, "C5": -0.01, "C7": -0.21, "C10": -0.1, "C13": -0.06, "C15": -0.11}, "work_function_eV": {"clean": 4.95, "with_it": 4.29}, "d_band_centre_of_the_bonded_atoms_when_clean_eV": -2.12, "largest_move_of_a_slab_atom_Å": 0.28, "wavenumbers_cm-1": "223i 63 70 82 110 117 136 151 225 298 318 325 359 366 392 418 564 615 649 764 769 786 838 912 916 933 950 964 994 1000 1019 1062 1158 1171 1173 1208 1263 1377 1395 1445 1456 1466 2943 2959 2997 3024 3031 3037 3072 3110 3119", "structure_Å": "Ir1 0.00 0.00 1.51; C2 4.29 -0.87 2.14; H3 4.32 -1.89 2.54; H4 5.12 -0.25 2.53; C5 2.99 -0.23 2.18; H6 2.99 0.86 2.01; C7 1.79 -0.95 2.00; H8 1.72 -1.92 2.52; H9 2.19 -1.47 0.85; C10 -1.08 -0.89 3.22; H11 -0.76 -1.88 3.55; H12 -2.15 -0.79 3.03; C13 -0.33 0.25 3.63; H14 0.57 0.15 4.24; C15 -0.68 1.50 3.05; H16 -1.72 1.71 2.79; H17 -0.05 2.37 3.23; Ir(s) 0.66 -0.33 -1.06; Ir(s) -1.93 0.69 -0.71; Si(s) 0.04 1.91 0.07; Si(s) -1.20 -1.51 0.13; Si(s) 4.71 -1.09 0.18; Ir(s) 2.70 -2.29 -0.71"}}, "run_times": ["a search for a fragment's poses with the learned potential PET-MAD (113 atoms): 831 s on 16 vCPUs (AMD EPYC).", "a search for a step's saddles with the learned potential PET-MAD (113 atoms): 1,578 s on 16 vCPUs (Intel Xeon).", "rev-vdW-DF2 search for a saddle and its ends in our DFT code, with the learned potential PET-MAD choosing the steps, 2 runs (113 atoms): 1,095 to 1,606 s each on 16 vCPUs (AMD EPYC, Intel Xeon).", "rev-vdW-DF2 relaxation of a slab in our DFT code (96 atoms): 55 s on 16 vCPUs (AMD EPYC).", "rev-vdW-DF2 single point on a slab in our DFT code, with a search for lower electronic states, 3 runs (96 to 113 atoms): 29 to 730 s each on 16 vCPUs (AMD EPYC, Intel Xeon).", "r²SCAN+rVV10 single point on a slab in our DFT code, with a search for lower electronic states, 2 runs (96 to 113 atoms): 116 to 208 s each on 16 vCPUs (AMD EPYC).", "optB88-vdW single point on a slab in our DFT code, with a search for lower electronic states, 2 runs (96 to 113 atoms): 31 to 101 s each on 16 vCPUs (AMD EPYC, Intel Xeon).", "RPBE single point on a slab in our DFT code, with a search for lower electronic states, 2 runs (96 to 113 atoms): 21 to 106 s each on 16 vCPUs (AMD EPYC, Intel Xeon).", "searches for saddles and their ends with a learned potential, and not DFT (113 atoms): 8 s on one shared H100.", "rev-vdW-DF2 force constants of an adsorbate by finite differences in our DFT code, 3 runs (113 atoms): 737 to 2,919 s each on 16 vCPUs (AMD EPYC, Intel Xeon)."]}